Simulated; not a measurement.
{"formula": "Ag3Zr2F14", "space_group": "P-1", "property": "a calculation that gave no result", "of": {"calculation": "a fit to the energies of spin orders", "settings": {"transition": "Néel"}}, "method": {"name": "a fit to the energies of spin orders, for the crystal as relaxed in r²SCAN", "program": "The DFT code for the ground state"}, "notes": ["Those differ slightly, which adds to the error of any difference between the runs, and can by itself fail a check.", "The remaining notes are on the crystal's structure and ground state.", "r²SCAN can choose the wrong magnetic order, or give one to a crystal that really has none."], "caution": "The crystal's structure or ground state is in some doubt; see the notes after the results.", "structure": {"cell": {"a": 5.647, "b": 5.703, "c": 9.253, "alpha": 87.9, "beta": 88.64, "gamma": 71.9}, "sites": [["Ag", "1a", 0, 0, 0], ["Ag", "2i", 0.1832, 0.1923, 0.6073], ["Zr", "2i", 0.4051, 0.4061, 0.214], ["F", "1b", 0, 0, 0.5], ["F", "1e", 0.5, 0.5, 0], ["F", "2i", 0.1556, 0.2868, 0.126], ["F", "2i", 0.1576, 0.5098, 0.3904], ["F", "2i", 0.1699, 0.7652, 0.1729], ["F", "2i", 0.3086, 0.8982, 0.8573], ["F", "2i", 0.3588, 0.419, 0.7113], ["F", "2i", 0.4957, 0.8614, 0.618]], "relaxed_in": "r²SCAN", "starting_structure": "a calculated one from the Materials Project"}, "ground_state": {"method": "r²SCAN", "program": "dft", "energy_above_hull_meV_per_atom": 25, "magnetic_order": "antiferromagnetic"}, "notes_on_the_results": {"notes": ["The calculation in r²SCAN gave no ordering temperature. The couplings were to be fitted to the energies of collinear orders. 13 runs were made, in cells of up to 76 atoms, of which 8 are left out, for moments that changed their sizes or directions. The k-meshes have 8 to 16 points. That leaves too few to fix the couplings, so there are no values. Spins that turn over or change size with their order don't follow a Heisenberg model.", "The remaining notes are on the crystal's structure and ground state.", "The crystal's relaxation began in space group C2/m with 19 atoms in the primitive cell, and didn't keep that symmetry.", "Without a U, the gap in r²SCAN of a compound with moments on an open d shell can be several times too narrow."]}, "run_times": {"this_calculation": ["r²SCAN single point, 12 runs (spin-polarised): from 15 s (38 atoms, 16 k-points) to 45 s (76 atoms, 8 k-points) on 16 vCPUs (AMD EPYC), summing to 5.1 min.", "r²SCAN single point (38 atoms, 16 k-points, spin-polarised): 60 s on 16 vCPUs (AMD EPYC).", "Together these used 97 vCPU-minutes."]}}